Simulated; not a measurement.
{"formula": "FeSi2", "space_group": "Cmce", "property": "doping limits", "method": {"name": "r²SCAN supercells of the charged native defects, at one k-point, corrected for their size, and set against HSE06's band edges, with the energies of some that come near setting a limit from a larger supercell of 144 atoms", "program": "VASP 6.6.1, with our DFT code for the band edges and the permittivity, and pydefect 0.10.1 for the correction", "known_error": "Where two crystals' limits differed by 0.75 eV or more, the one with the lower value had reached the higher measured carrier density in 26 of 26 p-type pairs, mostly against three oxides, and 36 of 47 n-type ones, and in wide gaps the limits can be too hopeful by 0.7 eV or more."}, "notes": ["A limit is the Fermi level at which the first of these native defects costs nothing, and says nothing of whether a dopant dissolves or is shallow.", "The remaining notes are on the crystal's structure and ground state.", "In an intermetallic compound, boride, carbide or silicide of a transition metal, the gap in r²SCAN can be too wide as well as too narrow."], "values": {"host_band_gap_eV": 1.6, "p_type_limit_above_valence_band_eV": -0.08, "n_type_limit_below_conduction_band_eV": 0.17, "growth_for_these_limits": "the best for each doping"}, "structure": {"cell": {"a": 9.815, "b": 7.704, "c": 7.755}, "sites": [["Fe", "8d", 0.2168, 0, 0], ["Fe", "8f", 0, 0.1932, 0.1878], ["Si", "16g", 0.1267, 0.0444, 0.727], ["Si", "16g", 0.1282, 0.2265, 0.4506]], "relaxed_in": "r²SCAN", "starting_structure": "a measured one from the Crystallography Open Database"}, "ground_state": {"method": "r²SCAN", "program": "our DFT code", "energy_above_hull_meV_per_atom": 0, "magnetic_order": "none"}, "notes_on_the_results": {"notes": ["The limits are from vacancies of Fe and Si; interstitial Fe and Si; the antisites Fe on Si and Si on Fe. Net charges are in brackets, with any spin. The elements' usual charges are no guide here, so each is taken with its electrons paired at growing charges of both signs, up to one that is too great for it, and beyond 4 only as far as its ions' full charges lead. Unpaired electrons are tried where one of those states has a level for them. A listed state needn't be the defect's stable one anywhere in the gap, and at a high charge may include carriers that the host traps beside it. High spins are tried on an added Fe atom, but seldom on those around a defect. A defect that rebuilds its bonds in a way that wasn't calculated may cost less, which would make a limit too hopeful. The supercell has 72 atoms, and its images lie 9.8 Å apart. There, at one mean-value k-point, away from Γ, VASP relaxed 209 defect structures with PBEsol, and then, with r²SCAN, each defect's best at each charge that it held. A relaxation stops, often at its first step in the second functional, once it is predicted to gain under 4 meV more in the first or 8 meV in the second, and that gain is counted. One that runs out of steps may have up to 50 meV left. The size correction (after Kumagai and Oba) uses a static permittivity of 38 to 40 by axis.", "Aligned by the mean electrostatic potential, HSE06's valence-band top lies 0.30 eV below r²SCAN's, and its conduction-band bottom 0.38 eV above r²SCAN's, whose gap is 0.92 eV with the supercell's settings. HSE06 may make the gap of a non-magnetic compound of Fe far too wide, as it does that of pyrite, FeS₂, by over 1 eV, and the limits then too deep. The chemical potentials are bounded by the crystal's competing phases, calculated in our DFT code with r²SCAN at 0 K. Any lower form of its own formula is ignored.", "With r²SCAN, VASP also relaxed the defects that come within 0.2 eV of setting a limit in a larger supercell, of 144 atoms whose images lie 12.5 Å apart, and corrected them likewise. That changed their energies by −0.09 eV for interstitial Si (4+), +0.03 eV for interstitial Fe (3+, spin 1/2), +0.05 eV for interstitial Fe (2+), −0.02 eV for the Si vacancy (4−) and +0.01 eV for the Si vacancy (3−, spin 1/2). The results include those changes, while the structures and the other defects' energies are the first cell's. The first cell alone gave a p-type limit of −0.10 eV and an n-type limit of 0.16 eV. In our tests, doubling the cell once more moved such defects' pinning levels by 0.03 eV on average, either way, and by 0.16 at most.", "p-type limit: −0.08 eV, counted from the valence-band top into the gap, and so inside the band. Only with the Fermi level there would interstitial Si (4+) cost nothing. By HSE06's edges that is too near the edge to tell whether p-type doping is hindered. This is in the growth that favours p-type doping most, with chemical potentials, counted from the elements at 0 K, of −0.25 eV for Fe and −0.30 eV for Si, in equilibrium with solid FeSi from the Materials Project.", "In that growth, with the Fermi level at the valence-band top, the formation energies, in the order in which the donors would pin it, are 0.32 eV for interstitial Si (4+), 0.46 eV for interstitial Fe (3+, spin 1/2), 0.46 eV for interstitial Fe (2+), 0.96 eV for interstitial Si (3+, spin 1/2), 2.04 eV for Si on Fe (4+), 2.05 eV for Fe on Si (4+), 2.06 eV for interstitial Fe (4+, spin 2), 1.57 eV for interstitial Si (2+), 2.39 eV for Si on Fe (3+, spin 1/2), 1.60 eV for Fe on Si (2+, spin 1), 2.48 eV for the Fe vacancy (3+, spin 1/2), 2.11 eV for the Fe vacancy (2+), 1.06 eV for interstitial Fe (+, spin 1/2), 2.78 eV for Si on Fe (2+), 1.53 eV for Fe on Si (+, spin 3/2), 2.60 eV for the Fe vacancy (+, spin 1/2), 2.90 eV for the Si vacancy (+, spin 3/2) and 3.95 eV for Si on Fe (+, spin 1/2). Where a defect costs more at a greater charge, by these energies it never takes that charge with the Fermi level in the gap. Interstitial Si (4+) has 4 Fe at 2.12 to 2.16 Å and 8 Si at 2.58 Å.", "n-type limit: 0.17 eV, counted from the conduction-band bottom into the gap. With the Fermi level there, the Si vacancy (4−) costs nothing. By HSE06's edges that is too near the edge to tell whether n-type doping is hindered. This is in the growth that favours n-type doping most, with chemical potentials, counted from the elements at 0 K, of −0.85 eV for Fe and 0.00 eV for Si, in equilibrium with elemental Si.", "In that growth, with the Fermi level at the conduction-band bottom, the formation energies, in the order in which the acceptors would pin it, are −0.68 eV for the Si vacancy (4−), 0.01 eV for the Si vacancy (3−, spin 1/2), 0.29 eV for Fe on Si (4−, spin 1), 0.38 eV for Fe on Si (3−, spin 3/2), 1.49 eV for the Fe vacancy (4−), 0.75 eV for Fe on Si (2−, spin 2), 0.89 eV for the Si vacancy (2−), 1.63 eV for the Fe vacancy (3−, spin 1/2), 3.50 eV for interstitial Fe (5−, spin 1/2), 3.22 eV for interstitial Fe (4−, spin 2), 1.86 eV for interstitial Fe (2−), 1.89 eV for the Fe vacancy (2−), 3.10 eV for interstitial Fe (3−, spin 3/2), 1.31 eV for Fe on Si (−, spin 5/2), 3.07 eV for Si on Fe (2−), 7.19 eV for interstitial Si (4−), 1.84 eV for the Fe vacancy (−, spin 1/2), 1.87 eV for the Si vacancy (−, spin 1/2), 2.34 eV for interstitial Fe (−, spin 3/2), 5.48 eV for interstitial Si (2−) and 3.13 eV for Si on Fe (−, spin 1/2). Where a defect costs more at a greater charge, by these energies it never takes that charge with the Fermi level in the gap. Around the Si vacancy (4−), its 4 nearest Fe (at first 2.31 to 2.39 Å away) move about 0.1 Å outwards, and its 5 nearest Si (at first 2.45 to 2.56 Å away) move about 0.2 Å inwards.", "The Fe vacancy (4+), the Si vacancy (2+), interstitial Fe (5+), Fe on Si (6+), Fe on Si (3+) and Fe on Si (5+) are left out, since each doesn't hold that charge here, and takes electrons from the valence band or from distant atoms. Interstitial Si (−), interstitial Si (3−), Fe on Si (5−), Si on Fe (4−) and Si on Fe (3−) are left out, since each doesn't hold that charge here, and gives electrons to the conduction band or to distant atoms. Whether a defect holds a charge was tested only in PBEsol or r²SCAN, so a state that is left out might be held with the Fermi level between r²SCAN's band edge and HSE06's. Both limits lie beyond r²SCAN's own band edges, so such a state could pin the Fermi level sooner. A hole or an electron in a wide orbital that is made of a band's own states is taken to move with that band's edge from r²SCAN to HSE06. The formation energies above include that change, which is 0.30 eV for the Fe vacancy (3+, spin 1/2), 0.30 eV for the Si vacancy (+, spin 3/2), 0.30 eV for interstitial Fe (4+, spin 2), 0.30 eV for Fe on Si (2+, spin 1), 0.30 eV for Fe on Si (+, spin 3/2), 0.38 eV for Si on Fe (+, spin 1/2), 0.75 eV for the Fe vacancy (2−), 0.75 eV for the Fe vacancy (4−), 0.75 eV for the Fe vacancy (3−, spin 1/2), 1.13 eV for interstitial Fe (4−, spin 2), 0.38 eV for interstitial Fe (−, spin 3/2), 0.75 eV for interstitial Fe (3−, spin 3/2), 1.51 eV for interstitial Fe (5−, spin 1/2), 1.51 eV for interstitial Si (2−), 1.51 eV for interstitial Si (4−), 0.75 eV for Si on Fe (2−) and 0.38 eV for Si on Fe (−, spin 1/2)."]}, "run_times": {"this_property": ["Our DFT code, r²SCAN single point (24 atoms, 36 k-points): 13 s on 4 vCPUs (AMD EPYC).", "Our DFT code, HSE06 single point with band energies (24 atoms, 64 k-points, bands at 4 k-points): 3.9 min on 16 vCPUs (AMD EPYC).", "Our DFT code, r²SCAN single point with band energies (24 atoms, 64 k-points, bands at 4 k-points): 18 s on 4 vCPUs (AMD EPYC).", "Our DFT code, r²SCAN DFPT Γ-point phonons, permittivity and Born charges with their ground state (24 atoms, 72 k-points, further k-points of its own for the field's response): 91 s on 16 vCPUs (AMD EPYC).", "pydefect, finite-size charge corrections, 275 runs: 1 to 4 s each on 4 vCPUs, summing to 11 min.", "Its runs, timed or not, include those on the perfect crystal, and any on an element, but not those behind its hull of competing phases."]}}